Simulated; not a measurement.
{"formula": "Ba4BiTe3", "space_group": "Pm-3m", "property": "electric field gradients and quadrupole couplings", "method": {"name": "r²SCAN+rVV10", "program": "dft", "known_error": "In our tests on 74 crystals, none a known magnet or with a U, 83 quadrupole couplings lay typically 10% from the measured ones, but small ones can be far off, and in four salts with nearly degenerate d orbitals Fe's Mössbauer splittings were mostly 1.6 to 3 times too large."}, "notes": ["The gradients are for atoms at rest. Vzz is the tensor's principal value of largest size. A coupling is the size of eQVzz/h, for the isotope's tabulated quadrupole moment Q (Stone, IAEA, INDC(NDS)-0833, 2021). A site's number counts its element's sites in the structure's order.", "Spin–orbit coupling is left out, which can move the gradients at and beside Bi and Te. In our tests it moved some heavy elements' by next to nothing, and Bi's in Bi₂Se₃ by over half.", "The gradients are those of the magnetic state, whose order, uneven filling of the orbitals or slight distortion can give a site a gradient or an asymmetry that the structure's symmetry forbids. Where it makes a site's atoms differ, the largest is given. An NQR line leaves out the hyperfine field of that order, which would split it.", "The remaining notes are on the crystal's structure and ground state.", "r²SCAN+rVV10 can give a metal moments that are too large, or that the real one lacks, and can choose the wrong order."], "caution": "Some of these results are doubtful; see the notes after them.", "structure": {"cell": {"a": 7.045}, "sites": [["Ba", "1a", 0, 0, 0], ["Ba", "3c", 0, 0.5, 0.5], ["Bi", "1b", 0.5, 0.5, 0.5], ["Te", "3d", 0.5, 0, 0]], "relaxed_in": "r²SCAN+rVV10", "starting_structure": "a calculated one from the Alexandria database"}, "values": {"sites": {"Ba1": {"Vzz_1e21_V_per_m2": 0.0}, "Ba2": {"Vzz_1e21_V_per_m2": 4.01, "asymmetry": 0.0, "Vzz_axis": "along ⟨100⟩ (towards a neighbouring Bi)", "isotope": "137Ba", "quadrupole_coupling_size_MHz": 22.9, "highest_NQR_line_MHz": 11.5}, "Bi": {"Vzz_1e21_V_per_m2": 0.0}, "Te": {"Vzz_1e21_V_per_m2": -1.2, "asymmetry": 0.0}}}, "ground_state": {"method": "r²SCAN+rVV10", "program": "dft", "energy_above_hull_meV_per_atom": 94, "magnetic_order": "ferromagnetic"}, "notes_on_the_results": {"notes": ["At Te, a coarser mesh of k-points may change the gradient by up to a quarter, or by 0.04 × 10²¹ V/m² where it is small.", "The remaining notes are on the crystal's structure and ground state.", "Spin–orbit coupling takes the ground state's largest spin moment from 0.44 to 0.16 μB."]}, "run_times": {"this_property": ["r²SCAN+rVV10 single point with electric field gradients, 2 runs (8 atoms, spin-polarised): 42 s (9×9×9 k-mesh) and 48 s (1,372 k-points) on 16 vCPUs."]}}